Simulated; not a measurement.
{"formula": "SnTaO3", "space_group": "C2", "property": "point defect", "of": {"defect": "interstitial H"}, "method": {"name": "r²SCAN supercell at one k-point, searched from several starting structures in PBEsol, corrected for its size, and set against HSE06's band edges", "program": "VASP 6.6.1, with our DFT code for the band edges and the permittivity, and pydefect 0.10.1 for the correction", "known_error": "Hydrogen's levels were 0.07 eV from measured ones on average in eight semiconductors; formation energies were 0.5 eV off for Schottky and Frenkel pairs, nearly all in halides, and a like calculation of neutral oxygen vacancies was 0.8 eV off; those tests had no host whose gap r²SCAN closes."}, "notes": ["Charges from +1 to −1 were calculated, in a supercell of 60 atoms whose images lie 9.7 Å apart. There, at one mean-value k-point, away from Γ, VASP relaxed 14 defect structures with PBEsol, and then, with r²SCAN, the best at each charge that the defect held. A relaxation stops, often at its first step in the second functional, once it is predicted to gain under 4 meV more in the first or 8 meV in the second, and that gain is counted. One that runs out of steps may have up to 50 meV left. The size correction (after Kumagai and Oba) uses a static permittivity of 34 to 53 by axis, from our DFT code's perturbation theory with r²SCAN. That functional gives this crystal next to no gap, so the permittivity is a rough one, from a coarse k-mesh that avoids the points of high symmetry.", "The values leave out spin–orbit coupling."], "caution": "Some of these results are doubtful; see the notes after them.", "values": {"stable_charges": [1, 0], "transition_levels": [{"charges": "+1/0", "above_valence_band_eV": 0.06, "below_conduction_band_eV": 0.0, "kind": "shallow donor"}], "formation_energy_with_fermi_level_at_valence_band_top_eV": {"+1": -0.04, "0": 0.02}, "formation_energy_with_fermi_level_in_mid_gap_eV": -0.01, "growth_for_these_energies": {"favours_the_defect": "most", "chemical_potentials_from_elements_at_0_K_eV": {"H": -0.71}, "in_equilibrium_with": ["H₂ gas at 1000 K and 1 bar"]}}, "structure": {"cell": {"a": 5.303, "b": 9.185, "c": 7.049, "beta": 103.35}, "sites": [["Sn", "2a", 0, 0, 0], ["Sn", "2a", 0, 0.3326, 0], ["Ta", "2b", 0, 0.1632, 0.5], ["Ta", "2b", 0, 0.5016, 0.5], ["O", "4c", 0.0486, 0.3298, 0.3336], ["O", "4c", 0.1436, 0.0267, 0.3299], ["O", "4c", 0.1517, 0.6284, 0.3395]], "relaxed_in": "r²SCAN", "starting_structure": "a calculated one from the Alexandria database"}, "ground_state": {"method": "r²SCAN", "program": "our DFT code", "energy_above_hull_meV_per_atom": 108, "magnetic_order": "none"}, "notes_on_the_results": {"notes": ["Aligned by the mean electrostatic potential, HSE06's valence-band top lies 0.12 eV below r²SCAN's, and its conduction-band bottom 0.08 eV below r²SCAN's, whose gap is 0.02 eV with the supercell's settings. Since its bands meet or nearly do, r²SCAN's edges needn't be the same states as HSE06's, so whatever rests on them is rough. Unless it is said below, a deep level stays put while those edges move, so its depth changes by that edge's shift.", "The level (+1/0) is shallow: no deeper state of its electron was found by a search that began in PBEsol, and a hydrogen-like model with a calculated band mass of 0.11 free-electron masses binds it by under 0.01 eV.", "At a charge of +1, it has 1 O at 0.97 Å.", "With the Fermi level at the valence-band top, the formation energy is 3.09 eV at a charge of −1. By these runs that charge is never stable, and in a larger cell the defect may not keep it.", "H₂ is taken as no richer than at 1000 K and 1 bar, and all else is at 0 K. Steam and hydrogen's other gaseous compounds are counted only as solids at 0 K, so in a crystal that hydrogen reduces easily the true formation energy is higher. With the Fermi level less than 0.04 eV above the valence-band top its energy is below zero, so it would form until it had pushed the Fermi level back.", "The level (+1/0) lies so near the valence-band top that the charge +1 may not be stable. Only its likeliest places were calculated, so a lower one may have been missed. With so narrow a gap in r²SCAN the bands are far from parabolic, so the band mass is rough, and so is a shallow level's depth. Only the nearest neighbours are listed, so longer bonds may be left out.", "The remaining notes are on the crystal's structure and ground state.", "The ground state's bands, in r²SCAN, touch or overlap only slightly, and that functional can close a real gap."]}, "run_times": {"this_property": ["Our DFT code, r²SCAN single point (10 atoms, 75 k-points): 5 s on 4 vCPUs (AMD EPYC 9R45).", "Our DFT code, HSE06 single point with band energies, 6 runs (10 atoms, 80 k-points): from 72 s (bands at 1 k-point) to 3.9 min (bands at 10 k-points) on 16 vCPUs, summing to 16 min.", "Our DFT code, HSE06 single point (10 atoms, 80 k-points): 64 s on 16 vCPUs (AMD EPYC).", "Our DFT code, r²SCAN single point with band energies (10 atoms, 147 k-points, bands at 4 k-points): 10 s on 4 vCPUs (AMD EPYC).", "Our DFT code, r²SCAN DFPT permittivity and Born charges with their ground state (10 atoms, 45 k-points): 6.4 min on 4 vCPUs (Intel Xeon 6975P-C).", "Our DFT code, r²SCAN DFPT Γ-point phonons with their ground state (10 atoms, 45 k-points): 38 min on 4 vCPUs (Intel Xeon Platinum 8488C).", "pydefect, finite-size charge corrections, 14 runs: 2 to 3 s each on 4 vCPUs (AMD EPYC), summing to 33 s.", "Its runs, timed or not, include those on the perfect crystal, and any on an element, but not those behind its hull of competing phases."]}}